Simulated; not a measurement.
{"formula": "La3Pd2Pt2Ge4", "space_group": "Immm", "property": "relaxed structure and formation energy", "method": {"name": "r²SCAN", "program": "dft", "known_error": "On alloys and other crystals with few anions or none in our tests, it missed measured formation enthalpies by 0.05 eV per atom and volumes by 1.5% on average. Its competing phases and elements may have used any of our builds. Put on one zero, their energies agreed within 0.13 meV per atom in nine of ten, but about one magnetic run in fifty ended in another state."}, "notes": ["A learned potential took the relaxation's first steps, and DFT finished it. No distortion of lower symmetry was looked for, except any that an order of spins or orbitals brings, so the crystal may be unstable against one.", "The values with spin–orbit coupling rest on a further run, with no atom moved. All the others leave it out.", "The hull is built from a list of measured and predicted phases of these elements, in the same method. Most of those were relaxed by a learned potential and then loosely by DFT, which in a few left the potential's cell as it was.", "In our tests the cohesive energies of 22 transition metals missed by 0.4 eV per atom on average, and a compound carries its elements' errors in proportion.", "The states at the Fermi level are averaged over about 0.1 eV.", "A label such as La1 counts that element's sites, in the structure's order.", "The formation energy is relative to double hcp La, fcc Pd (ferromagnetic in r²SCAN, unlike the real metal; the moments lower that metal by about 10 meV per Pd atom), fcc Pt and diamond Ge.", "Our list of phases has no other structure of this formula, so none was compared."], "values": {"formation_energy_eV_per_atom": -1.065, "energy_above_hull_meV_per_atom": 0, "cohesive_energy_eV_per_atom": 5.33, "band_gap_eV": 0.0, "states_at_fermi_level_per_eV_per_atom": 0.63, "unenhanced_sommerfeld_coefficient_mJ_per_K2_per_mol_of_atoms": 1.48, "density_g_per_cm3": 9.25, "volume_Å3_per_atom": 21.39, "magnetic_order": "none", "formation_energy_with_spin_orbit_eV_per_atom": -1.059, "band_gap_with_spin_orbit_eV": 0.0, "states_at_fermi_level_with_spin_orbit_per_eV_per_atom": 0.62, "dimensions_of_bonding": 3, "is_polar": false, "nearest_neighbours_Å": {"Pt–Ge": 2.48, "Pd–Ge": 2.51, "La–Ge": 3.23, "La–Pt": 3.25}, "neighbours": {"La1": "4 Pt at 3.25 Å and 8 Ge at 3.32 Å", "La2": "6 Ge (2 at 3.23 and 4 at 3.31 Å), 4 Pt at 3.31 Å and 4 Pd (2 at 3.35 and 2 at 3.37 Å) [1 more Ge at 3.88 Å]", "Pd": "4 Ge (2 at 2.51 and 2 at 2.57 Å), 4 Pd at 3.07 Å and 4 La (2 at 3.35 and 2 at 3.37 Å)", "Pt": "3 Ge (2 at 2.48 and 1 at 2.49 Å) and 6 La (2 at 3.25 and 4 at 3.31 Å)", "Ge1": "2 Pt at 2.48 Å, 1 Ge at 2.52 Å and 6 La (2 at 3.23 and 4 at 3.32 Å)", "Ge2": "1 Pt at 2.49 Å, 4 Pd (2 at 2.51 and 2 at 2.57 Å) and 4 La at 3.31 Å [1 more La at 3.88 Å]"}, "lowest_mixture_of_other_formulas": [{"formula": "LaPtGe", "space_group": "I4_1md", "share_of_atoms": 0.409, "formation_energy_eV_per_atom": -1.206, "structure_is_from": "the Materials Project"}, {"formula": "La2Pd3Ge3", "space_group": "Pmmn", "share_of_atoms": 0.364, "formation_energy_eV_per_atom": -0.944, "structure_is_by_analogy": true}, {"formula": "LaPdPtGe2", "space_group": "P4/nmm", "share_of_atoms": 0.227, "formation_energy_eV_per_atom": -0.991, "structure_is_from": "OQMD"}], "energy_above_that_mixture_meV_per_atom": -3}, "structure": {"cell": {"a": 4.311, "b": 4.377, "c": 24.941}, "sites": [["La", "2a", 0, 0, 0], ["La", "4j", 0.5, 0, 0.3527], ["Pd", "4i", 0, 0, 0.2488], ["Pt", "4j", 0.5, 0, 0.0975], ["Ge", "4i", 0, 0, 0.4494], ["Ge", "4j", 0.5, 0, 0.1972]], "relaxed_in": "r²SCAN", "before_relaxation": {"source": "a guess, made by putting other elements into another crystal's structure, and relaxing or resizing it with learned potentials", "space_group": "Immm", "cell": {"a": 4.231, "b": 4.366, "c": 25.205}, "sites": [["La", "2a", 0, 0, 0], ["La", "4j", 0.5, 0, 0.3534], ["Pd", "4i", 0, 0, 0.2505], ["Pt", "4j", 0.5, 0, 0.0966], ["Ge", "4i", 0, 0, 0.4503], ["Ge", "4j", 0.5, 0, 0.1961]]}}, "notes_on_the_results": {"notes": ["The relaxed crystal is itself among the listed phases, one built by analogy with a form of La₃Rh₂Pt₂Ge₄.", "No lower state came from starting with parallel spins."]}, "run_times": {"relaxation_and_ground_state": ["The learned potential PET-MAD, first guess at the structure, which DFT may not use (11 atoms): 25 s on 4 vCPUs (Intel Xeon).", "r²SCAN single point, 5 runs (11 atoms): from 13 s (128 k-points, light settings) to 43 s (400 k-points) on 4 vCPUs (AMD EPYC), summing to 2.3 min.", "r²SCAN relaxation (11 atoms, 200 k-points, 7 steps): 19 s on 16 vCPUs (AMD EPYC).", "r²SCAN single point with band energies (11 atoms, 200 k-points, bands at 171 k-points): 21 s on 16 vCPUs (AMD EPYC).", "r²SCAN single point with density of states (11 atoms, 147 k-points, 1,176-point k-mesh for the density of states): 15 s on 16 vCPUs (AMD EPYC).", "r²SCAN+SOC single point with density of states (11 atoms, 147 k-points, 1,176-point k-mesh for the density of states): 60 s on 16 vCPUs (AMD EPYC).", "Together these used 41 vCPU-minutes."]}}